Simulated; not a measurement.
{"formula": "BaRh3Ga2", "space_group": "P6/mmm", "property": "relaxed structure and formation energy", "method": {"name": "r²SCAN", "program": "dft", "known_error": "On alloys and other crystals with few anions or none in our tests, it missed measured formation enthalpies by 0.05 eV per atom and volumes by 1.5% on average. Its competing phases and elements may have used any of our builds. Put on one zero, their energies agreed within 0.13 meV per atom in nine of ten, but about one magnetic run in fifty ended in another state."}, "notes": ["A learned potential took the relaxation's first steps, and DFT finished it. No distortion of lower symmetry was looked for, except any that an order of spins or orbitals brings, so the crystal may be unstable against one.", "The hull is built from a list of measured and predicted phases of these elements, in the same method. Most of those were relaxed by a learned potential and then loosely by DFT, which in a few left the potential's cell as it was.", "In our tests the cohesive energies of 22 transition metals missed by 0.4 eV per atom on average, and a compound carries its elements' errors in proportion.", "The states at the Fermi level are averaged over about 0.1 eV.", "The formation energy is relative to bcc Ba, fcc Rh and α-Ga.", "Our list of phases has no other structure of this formula, so none was compared."], "structure": {"cell": {"a": 5.811, "c": 3.755}, "sites": [["Ba", "1a", 0, 0, 0], ["Rh", "3g", 0.5, 0, 0.5], ["Ga", "2c", "1/3", "2/3", 0]], "relaxed_in": "r²SCAN", "before_relaxation": {"source": "a calculated one from the Alexandria database", "space_group": "P6/mmm", "cell": {"a": 5.887, "c": 3.779}, "sites": [["Ba", "1a", 0, 0, 0], ["Rh", "3g", 0.5, 0, 0.5], ["Ga", "2c", "1/3", "2/3", 0]]}}, "values": {"formation_energy_eV_per_atom": -0.669, "energy_above_hull_meV_per_atom": 0, "cohesive_energy_eV_per_atom": 4.67, "band_gap_eV": 0.0, "states_at_fermi_level_per_eV_per_atom": 0.39, "unenhanced_sommerfeld_coefficient_mJ_per_K2_per_mol_of_atoms": 0.91, "density_g_per_cm3": 8.85, "volume_Å3_per_atom": 18.3, "magnetic_order": "none", "dimensions_of_bonding": 3, "is_polar": false, "nearest_neighbours_Å": {"Rh–Ga": 2.52, "Ba–Ga": 3.36}, "neighbours": {"Ba": "6 Ga at 3.36 Å, 12 Rh at 3.46 Å and 2 Ba at 3.75 Å", "Rh": "4 Ga at 2.52 Å, 4 Rh at 2.91 Å and 4 Ba at 3.46 Å", "Ga": "6 Rh at 2.52 Å, 3 Ba at 3.36 Å and 3 Ga at 3.36 Å"}, "lowest_mixture_of_other_formulas": [{"formula": "BaRh2Ga2", "space_group": "Fddd", "share_of_atoms": 0.833, "formation_energy_eV_per_atom": -0.747, "structure_is_by_analogy": true}, {"formula": "Rh", "share_of_atoms": 0.167}], "energy_above_that_mixture_meV_per_atom": -46}, "notes_on_the_results": {"notes": ["The relaxed crystal is itself among the listed phases, one from Alexandria.", "No lower state came from starting with parallel spins."]}, "run_times": {"relaxation_and_ground_state": ["The learned potential PET-MAD, first guess at the structure, which DFT may not use (6 atoms): 11 s on 4 vCPUs (Intel Xeon).", "r²SCAN single point, 5 runs (6 atoms): from 4 s (96 k-points, spin-polarised) to 17 s (360 k-points, spin-polarised, light settings) on 4 vCPUs, summing to 43 s.", "r²SCAN relaxation, 2 runs (6 atoms): 15 s (490 k-points, 5 steps) and 24 s (1,053 k-points, 4 steps) on 4 vCPUs.", "r²SCAN single point with band energies (6 atoms, 539 k-points, bands at 190 k-points): 17 s on 4 vCPUs (AMD EPYC).", "Together these used 7.3 vCPU-minutes."]}}